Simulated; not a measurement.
{"formula": "GaAlO3", "space_group": "R32", "property": "dielectric response", "method": {"name": "r²SCAN perturbation theory, at 0 K", "program": "dft", "known_error": "In our tests against measurements, in r²SCAN, electronic permittivities of main-group and closed-shell compounds were typically 4% too high (65 crystals), and static ones under 20 were 4% off (85, mostly measured at room temperature)."}, "notes": ["The indices and the reflectance, at normal incidence, hold well below the gap and above the vibrations, and the polarisability is by Clausius and Mossotti's relation. A single permittivity is a mean over directions, and the single index and the reflectance follow from the mean electronic permittivity. The principal indices are listed lowest first, and the birefringence is their spread.", "Tensors have x along a and y in the plane of a and b, and a Born tensor is that of the atom at its site's listed position, with a row for each direction of the field. An element's sites are numbered in the structure's order.", "The listed frequencies are harmonic, at Γ and transverse, with each degenerate set given once. Stability away from Γ wasn't calculated.", "The static permittivity is for a cell that keeps its shape, so it leaves out any part from a piezoelectric strain.", "The remaining notes are on the crystal's structure and ground state.", "The gap in r²SCAN is typically 20 to 30% too narrow, by our tests."], "values": {"static_permittivity": 12.1, "electronic_permittivity": 3.5, "ionic_permittivity": 8.63, "refractive_index": 1.87, "principal_refractive_indices": [1.856, 1.879, 1.879], "birefringence": 0.023, "reflectance_below_the_gap": 0.092, "electronic_polarisability_Å3_per_formula_unit": 4.92, "static_permittivity_tensor": [[10.7, 0, 0], [0, 10.7, 0], [0, 0, 14.9]], "electronic_permittivity_tensor": [[3.53, 0, 0], [0, 3.53, 0], [0, 0, 3.45]], "born_charges_e": [{"site": "Ga", "mean": 3.19, "tensor": [[3.18, 0.07, 0], [-0.07, 3.18, 0], [0, 0, 3.22]]}, {"site": "Al", "mean": 3.06, "tensor": [[3.1, -0.16, 0], [0.16, 3.1, 0], [0, 0, 2.98]]}, {"site": "O1", "mean": -2.07, "tensor": [[-2.21, 0, 0], [0, -1.94, 0.31], [0, 0.42, -2.06]]}, {"site": "O2", "mean": -2.1, "tensor": [[-2.19, 0, 0], [0, -2.04, 0.33], [0, 0.45, -2.07]]}], "infrared_active_frequencies_cm-1": [198, 243, 324, 351, 365, 390, 426, 480, 508, 534, 560, 601, 717, 727], "permittivity_that_each_adds": [1.21, 0.03, 1.44, 0.0, 2.18, 0.51, 0.68, 0.12, 0.0, 1.86, 0.44, 0.15, 0.0, 0.0], "other_optical_frequencies_cm-1": [264, 513, 583, 674], "highest_polar_longitudinal_frequency_cm-1": 812}, "structure": {"cell": {"a": 4.876, "c": 13.212}, "sites": [["Ga", "6c", 0, 0, 0.1043], ["Al", "6c", 0, 0, 0.3971], ["O", "9d", 0.3165, 0, 0], ["O", "9e", 0.7055, 0, 0.5]], "relaxed_in": "r²SCAN", "starting_structure": "an ordered model of a disordered alloy, made by putting other elements into a structure from the Materials Project or the Crystallography Open Database and relaxing it with the learned potential PET-OMat"}, "ground_state": {"method": "r²SCAN", "program": "dft", "energy_above_hull_meV_per_atom": 20, "magnetic_order": "none"}, "notes_on_the_results": {"notes": ["Of the 8.63 that the ions add to the mean permittivity, 2.18 comes from the vibration at 365 cm⁻¹ (kinetic energy 52% O and 48% Al), 1.86 from that at 534 cm⁻¹ (64% O and 35% Al) and 1.44 from that at 324 cm⁻¹ (50% O, 37% Ga and 13% Al). The lowest vibration that adds 0.1 or more is at 198 cm⁻¹ (50% Ga, 27% Al and 23% O), and adds 1.21. The polar vibrations' mean frequency, weighted by what each adds and taken over inverse squares, is 334 cm⁻¹.", "The lowest optical vibration's kinetic energy is 50% Ga, 27% Al and 23% O, and the highest one's 99% O."]}, "run_times": {"this_property": ["r²SCAN DFPT Γ-point phonons, permittivity and Born charges with their ground state (10 atoms, 100 k-points, 100-point k-mesh for the density and further k-points of its own for the field's response): 11 s on 16 vCPUs (AMD EPYC)."]}}